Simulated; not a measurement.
{"formula": "Cu3Au", "space_group": "Pm-3m", "property": "the elastic constants, and the bulk, shear and Young's moduli", "method": {"name": "small strains, starting from the crystal as relaxed in revPBE", "program": "our DFT code", "run_in": "revPBE", "as_run": ["Our DFT code strained the relaxed crystal, in revPBE."], "in_general": "The cell is strained slightly along each independent direction, its atoms are relaxed, and the elastic constants are read from the stresses, in the ground state's own method and magnetic order. The moduli are Hill's means for a dense polycrystal at 0 K. They say how a perfect crystal gives at first, and nothing of when it yields or breaks. Our DFT code, VASP or ABINIT gives the forces and stresses, and our own scripts fit the constants to them. Outside our DFT code they also relax the atoms, and they correct VASP's stress for its cutoff.", "caveats": ["It also exists as a random alloy. This is the ordered form, which has the same cubic axes."]}, "notes": ["Our DFT code strained the relaxed crystal, in revPBE."], "structure": {"cell": {"a": 3.81}, "sites": [["Cu", "3c", 0, 0.5, 0.5], ["Au", "1a", 0, 0, 0]], "relaxed_in": "revPBE", "starting_structure": "a measured one from the Crystallography Open Database"}, "values": {"bulk_modulus_in_GPa": 129, "shear_modulus_in_GPa": 42, "Young's_modulus_in_GPa": 114}, "notes_on_the_results": {"notes": ["Elastic constants in GPa (atoms relaxed under strains of about 2%): C₁₁ = 162, C₁₂ = 113, C₄₄ = 61.1.", "A polycrystal, by Hill's mean: bulk modulus 129 GPa, shear modulus 42.3 GPa, Young's modulus 114 GPa, Poisson's ratio 0.35."]}, "run_times": {"this_calculation": ["Our DFT code, revPBE relaxation in a fixed cell for the elastic constants, 2 runs (4 atoms, 19×19×19 k-mesh, 1 step): 8 to 14 s each on 16 vCPUs."]}}